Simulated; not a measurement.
{"formula": "Mn5Ru3", "space_group": "Cmmm", "property": "plasma frequency and Fermi velocity", "method": {"name": "r²SCAN", "program": "The DFT code and BoltzTraP2 26.3.1", "known_error": "In our tests on 28 metals, its plasma frequencies missed the measured ones by 13% in the median and were mostly too high, most of all in the magnets Fe and FeSn, at 1.7 and 2.6 times the measured."}, "notes": ["BoltzTraP2 interpolated the bands from 778 irreducible k-points. The sums over the Fermi surface are at 300 K, without spin–orbit coupling. The plasma frequency is Drude's, unscreened. All electrons are taken to have one mean free path λ, which isn't calculated. Correlations that make electrons heavier are left out.", "These are the figures of the magnetic order that is given, and can change much with that order.", "The remaining notes are on the crystal's structure and ground state.", "r²SCAN can give a metal moments that are too large, or that the real one lacks, and can choose the wrong order.", "r²SCAN's large moments on Mn made several metals' volumes over 5% too large in our tests."], "values": {"plasma_frequency_eV": 3.58, "rms_fermi_velocity_1e5_m_per_s": 3.34, "resistivity_times_mean_free_path_1e-16_ohm_m2": 13.9, "lowest_plasma_frequency_eV": 3.26, "highest_plasma_frequency_eV": 4.12, "resistivity_times_mean_free_path_along_best_axis_1e-16_ohm_m2": 10.6, "resistivity_times_mean_free_path_along_worst_axis_1e-16_ohm_m2": 17.1, "spin_polarisation_of_current_percent": -2}, "structure": {"cell": {"a": 7.564, "b": 7.332, "c": 3.901}, "sites": [["Mn", "2a", 0, 0, 0], ["Mn", "4e", 0.25, 0.25, 0], ["Mn", "4h", 0.2694, 0, 0.5], ["Ru", "2b", 0.5, 0, 0], ["Ru", "4j", 0, 0.2285, 0.5]], "relaxed_in": "r²SCAN", "starting_structure": "a calculated one from the Alexandria database"}, "ground_state": {"method": "r²SCAN", "program": "dft", "energy_above_hull_meV_per_atom": 2, "magnetic_order": "ferrimagnetic"}, "notes_on_the_results": {"notes": ["The plasma frequency is 4.12 eV along c, 3.31 along a and 3.26 along b, with a root mean square of 3.58.", "The resistivity times λ is 10.6 × 10⁻¹⁶ Ω m² along c, 15.9 along a and 17.1 along b, with a harmonic mean of 13.9.", "The mean plasma frequency is 2.51 eV for the majority spin and 2.56 eV for the minority spin, which add in squares. In these sums the two spins have 0.37 and 0.22 states per eV and atom, with root-mean-square velocities of 2.96 and 3.89 × 10⁵ m/s. With one relaxation time, the current's spin polarisation is 2%, in favour of the minority spin."]}, "run_times": {"this_property": ["r²SCAN single point with band energies, 6 runs (8 atoms, 800 k-points, spin-polarised): from 15 s (bands at 389 k-points) to 22 s (bands at 320 k-points) on 16 vCPUs (AMD EPYC), summing to 2.0 min.", "BoltzTraP2, band interpolation and Boltzmann transport, 3 runs (8 atoms, 13 bands): from 6 s (317 irreducible k-points) to 15 s (778 irreducible k-points) on 4 vCPUs (Intel Xeon), summing to 30 s.", "Together these used 33 vCPU-minutes."]}}